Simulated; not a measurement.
{"formula": "Ca3Ni2Zn4", "space_group": "C2/m", "property": "relaxed structure and formation energy", "method": {"name": "r²SCAN", "program": "dft", "known_error": "On alloys and other crystals with few anions or none in our tests, it missed measured formation enthalpies by 0.05 eV per atom and volumes by 1.5% on average. Its competing phases and elements may have used any of our builds. Put on one zero, their energies agreed within 0.13 meV per atom in nine of ten, but about one magnetic run in fifty ended in another state."}, "notes": ["A learned potential took the relaxation's first steps, and DFT finished it. No distortion of lower symmetry was looked for, except any that an order of spins or orbitals brings, so the crystal may be unstable against one.", "The hull is built from a list of measured and predicted phases of these elements, in the same method. Most of those were relaxed by a learned potential and then loosely by DFT, which in a few left the potential's cell as it was.", "In our tests the cohesive energies of 22 transition metals missed by 0.4 eV per atom on average, and a compound carries its elements' errors in proportion.", "The states at the Fermi level are averaged over about 0.1 eV.", "A label such as Ca1 counts that element's sites, in the structure's order.", "The formation energy is relative to fcc Ca, ferromagnetic fcc Ni and hcp Zn.", "Our list of phases has no other structure of this formula, so none was compared."], "values": {"formation_energy_eV_per_atom": -0.206, "energy_above_hull_meV_per_atom": 63, "cohesive_energy_eV_per_atom": 2.59, "band_gap_eV": 0.0, "states_at_fermi_level_per_eV_per_atom": 0.59, "unenhanced_sommerfeld_coefficient_mJ_per_K2_per_mol_of_atoms": 1.39, "density_g_per_cm3": 4.66, "volume_Å3_per_atom": 19.78, "magnetic_order": "none", "dimensions_of_bonding": 3, "is_polar": false, "nearest_neighbours_Å": {"Ni–Zn": 2.38, "Ca–Ni": 2.91, "Ca–Zn": 3.08}, "neighbours": {"Ca1": "8 Zn (6 at 3.08 and 2 at 3.30 Å) and 4 Ca at 3.77 Å", "Ca2": "4 Ni (1 at 2.91, 2 at 3.02 and 1 at 3.08 Å), 8 Zn (3 at 3.08, 1 at 3.12 and 4 at 3.16 Å) and 3 Ca (1 at 3.54 and 2 at 3.77 Å)", "Ni": "4 Zn (1 at 2.38, 1 at 2.42 and 2 at 2.44 Å) and 4 Ca (1 at 2.91, 2 at 3.02 and 1 at 3.08 Å)", "Zn1": "3 Ni (1 at 2.42 and 2 at 2.44 Å), 1 Zn at 2.79 Å and 6 Ca (1 at 3.08, 4 at 3.16 and 1 at 3.30 Å)", "Zn2": "1 Ni at 2.38 Å, 2 Zn at 2.77 Å and 6 Ca (5 at 3.08 and 1 at 3.12 Å)"}, "shortest_distances_of_other_pairs_Å": {"Ni–Ni": 3.16}, "lowest_mixture_of_other_formulas": [{"formula": "Ca2Ni2Zn3", "space_group": "C2/m", "share_of_atoms": 0.661, "formation_energy_eV_per_atom": -0.274, "structure_is_from": "OQMD"}, {"formula": "Ca21Ni2Zn36", "space_group": "Fd-3m", "share_of_atoms": 0.174, "formation_energy_eV_per_atom": -0.302, "structure_is_from": "the Materials Project"}, {"formula": "Ca3NiZn2", "space_group": "Pnma", "share_of_atoms": 0.165, "formation_energy_eV_per_atom": -0.213, "structure_is_from": "Alexandria"}], "energy_above_that_mixture_meV_per_atom": 63}, "structure": {"cell": {"a": 10.085, "b": 4.433, "c": 8.183, "beta": 103.35}, "sites": [["Ca", "2a", 0, 0, 0], ["Ca", "4i", 0.3771, 0, 0.307], ["Ni", "4i", 0.3103, 0, 0.6345], ["Zn", "4i", 0.1037, 0, 0.4132], ["Zn", "4i", 0.2824, 0, 0.9159]], "relaxed_in": "r²SCAN", "before_relaxation": {"source": "a calculated one from the Alexandria database", "space_group": "C2/m", "cell": {"a": 10.289, "b": 4.457, "c": 8.34, "beta": 105.62}, "sites": [["Ca", "2a", 0, 0, 0], ["Ca", "4i", 0.3728, 0, 0.3099], ["Ni", "4i", 0.3184, 0, 0.6461], ["Zn", "4i", 0.1041, 0, 0.4153], ["Zn", "4i", 0.2805, 0, 0.9207]]}}, "notes_on_the_results": {"notes": ["No lower state came from starting with parallel or opposed spins."]}, "run_times": {"relaxation_and_ground_state": ["The learned potential PET-OMat, first guess at the structure, which DFT may not use (9 atoms): 8 s on 4 vCPUs (AMD EPYC).", "r²SCAN single point, 4 runs (9 atoms): from 16 s to 21 s (both of those: 240 k-points, light settings) on 4 vCPUs, summing to 73 s.", "r²SCAN single point, 9 runs: from 9 s (9 atoms, 200 k-points, spin-polarised, light settings) to 17 s (18 atoms, 120 k-points, spin-polarised, light settings) on 16 vCPUs (AMD EPYC), summing to 1.9 min.", "r²SCAN relaxation (9 atoms, 240 k-points, 6 steps): 15 s on 16 vCPUs (AMD EPYC).", "r²SCAN single point with band energies (9 atoms, 240 k-points, bands at 369 k-points): 24 s on 16 vCPUs (AMD EPYC).", "Together these used 46 vCPU-minutes."]}}